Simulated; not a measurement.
{"material": "amorphous Sn₆₃In₂₄Ga₁₃ oxide", "nominal_atomic_percent": {"Ga": 4.62, "In": 8.53, "O": 64.48, "Sn": 22.38}, "how_its_cells_were_made": "The learned potential PET-MAD-S 1.6 cooled 6 melts of about 101 atoms (starting temperature 3600 to 4200 K) at 79 to 92 K/ps, with its pressure corrected to DFT's, to 45% of their starting temperature, and then to 300 K in a few ps. VASP, in r²SCAN+rVV10 without spin, then relaxed each glass's atoms and volume at 0 K. Springs kept the hot anions from pairing. So fast a quench leaves more disorder than a real glass has, and the composition may really crystallise or unmix.", "cell": "Number 6 of 6. One cell's values scatter about the glass's.", "atoms_in_the_cell": {"Ga": 5, "In": 9, "O": 67, "Sn": 23}, "structure": {"method": "A learned potential's quench, last relaxed in r²SCAN+rVV10 by our DFT code.", "cubic_cell_side_angstrom": 11.034, "positions_angstrom": {"Ga": [[1.27, 10.1, 5.19], [5.54, 7.36, 2.09], [9.37, 2.43, 5.43], [3.8, 3.54, 6.29], [10.95, 6.08, 3.44]], "In": [[9.1, 3.38, 8.56], [0.59, 6.62, 9.63], [7.8, 9.15, 5.8], [7.31, 0.67, 7.64], [1.39, 0.77, 2.04], [3.88, 6.02, 10.19], [5.4, 8.88, 9.09], [4.43, 8.94, 4.68], [8.84, 7.86, 2.46]], "O": [[4.7, 7.11, 3.68], [8.6, 9.51, 3.92], [3.94, 8.47, 1.73], [8.3, 2.34, 6.93], [2.42, 0.57, 5.78], [2.51, 4.2, 5.13], [8.77, 1.16, 4.29], [1.91, 6.1, 2.96], [0.1, 2.66, 5.84], [2.83, 4.26, 10.65], [3.93, 4.7, 2.14], [5.55, 10.74, 8.22], [7.68, 0.61, 2.02], [4.81, 2.07, 6.94], [8.87, 4.04, 4.71], [9.08, 6.43, 3.88], [3.73, 9.33, 6.68], [1.86, 2.89, 1.66], [1.59, 5.96, 7.85], [6.98, 2.27, 9.22], [2.18, 3.06, 7.41], [7.63, 3.69, 1.18], [3.42, 0.85, 1.65], [10.9, 10.3, 9.51], [5.05, 4.61, 5.11], [5.5, 4.58, 10.13], [0.19, 5.77, 5.23], [6.87, 8.6, 1.93], [1.56, 9.77, 1.04], [9.36, 2.78, 10.67], [10.44, 1.09, 1.48], [7.2, 8.7, 10.16], [8.74, 6.61, 0.64], [5.45, 6.5, 0.5], [10.72, 4.76, 2.12], [8.42, 5.02, 9.67], [10.09, 4.81, 7.36], [3.85, 9.74, 10.37], [6.21, 2.61, 3.77], [6.01, 11.01, 0.21], [2.22, 0.12, 8.32], [6.6, 5.54, 2.74], [6.64, 7.1, 8.32], [0.12, 4.9, 10.64], [1.58, 8.39, 9.0], [3.62, 6.69, 5.93], [1.5, 1.05, 10.78], [6.04, 8.08, 5.8], [3.95, 1.81, 9.52], [2.03, 6.75, 0.36], [9.29, 7.82, 6.48], [2.41, 9.08, 3.98], [0.43, 10.93, 3.69], [4.09, 7.29, 8.56], [10.91, 10.85, 6.47], [10.71, 1.94, 8.61], [7.25, 5.5, 6.06], [8.44, 0.42, 10.43], [9.9, 7.68, 9.1], [6.56, 10.98, 5.68], [5.21, 10.48, 3.29], [0.93, 8.6, 6.39], [4.64, 4.64, 7.63], [9.45, 9.57, 1.35], [8.48, 10.01, 7.63], [5.33, 2.56, 0.81], [0.01, 7.75, 2.61]], "Sn": [[2.5, 7.72, 7.27], [5.73, 4.53, 1.18], [6.93, 4.37, 4.32], [5.21, 3.13, 8.83], [9.35, 4.65, 0.54], [1.87, 10.12, 10.06], [9.6, 10.96, 2.92], [6.72, 0.73, 3.87], [8.1, 6.97, 9.7], [3.25, 2.35, 0.25], [5.53, 6.36, 6.77], [10.44, 1.05, 10.44], [9.25, 5.93, 5.85], [7.68, 9.95, 0.58], [3.89, 0.24, 7.23], [7.24, 1.87, 0.26], [1.92, 8.14, 2.15], [10.37, 9.23, 7.73], [0.96, 4.47, 6.55], [0.99, 1.36, 7.18], [3.58, 5.49, 3.99], [1.59, 4.83, 1.18], [4.49, 10.3, 1.28]]}}, "density": {"method": "The volume that VASP's r²SCAN+rVV10 gave after the learned potential's quench.", "known_error": "It was 4% from the measured density (root mean square) in 45 oxide glasses and dense films.", "g_per_cm3": 6.41}, "thermal_conductivity": {"method": "Calculated by the harmonic theory of Allen and Feldman, in r²SCAN+rVV10 without spin, by our plane-wave PAW DFT code. That relaxed the cell's atoms again at its volume, to 0.003 eV/Å, and found its force constants by perturbation theory, at 500 eV and Γ. They were interpolated to 4×4×4 wavevectors, with the long-ranged forces of the Born charges. A mode's diffusivity sums its couplings to the others by the heat flux, and we gave that sum's delta function a Gaussian's standard deviation of 1 meV, which is four spacings of the lower half of the modes. The modes have Bose–Einstein statistics, and the structure is frozen at every temperature. Anharmonicity, the long free paths of sound waves, any electrons' heat and a film's interfaces are left out.", "known_error": "It usually reads low, and it failed its check on films. For about 55 bulk oxide glasses at room temperature, it gave a median 0.8 of the measured value, and 0.65 to 1.1 for eight in ten. About a quarter of those were measured as diffusivities, which we multiplied by our own heat capacities. For 19 oxide and nitride films the median was 0.8 too, but that range was 0.5 to 1.6, and it predicted the changes between one laboratory's films no better than assuming none. In–Zn and In–Ga–Zn oxides read 0.45 to 0.75, and no oxide of Hf or Zr could be checked. Other temperatures are nearly unchecked, and the cold values can be much lower still, as Si₃N₄'s was at 100 K.", "at_300_k_w_per_m_k": 0.806, "along_x_y_and_z_at_300_k_w_per_m_k": [0.822, 0.872, 0.724], "by_temperature_w_per_m_k": {"100 K": 0.434, "150 K": 0.58, "200 K": 0.683, "250 K": 0.755, "300 K": 0.806, "400 K": 0.869, "500 K": 0.904, "600 K": 0.924}}, "dielectric_response": {"method": "Perturbation theory in r²SCAN+rVV10 by our DFT code, on a shifted 2×2×2 mesh, with the ions' part from the harmonic modes at Γ. One soft mode can dominate that part in a cell.", "known_error": "These weren't themselves checked against measurements. In 356 oxide cells both constants were a median 2% above those of a method in VASP, whose static constant erred by about 25% against measured oxides. That one was 1.6 to 1.8 times too high for five of nine films with much La or Zr, and only 0.4 to 0.6 of the four highest measured constants, those of Nb₂O₅, SrTa₂O₆, LaLuO₃ and a bismuth borate.", "electronic_dielectric_constant": 4.16, "static_dielectric_constant": 13.1, "mean_born_charges_e": {"Ga": 3.05, "In": 3.3, "O": -2.07, "Sn": 4.08}}, "run_times": ["r²SCAN+rVV10 relaxation, perturbation theory with a field and Allen–Feldman sums in our DFT code (104 atoms): 743 s on 16 vCPUs (AMD EPYC)."]}